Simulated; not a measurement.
{"formula": "Li3Co4O8", "space_group": "R-3m", "property": "refractive index and optical absorption", "method": {"name": "r²SCAN+U by independent particles, moved to HSE06's gap, without excitons, local fields, phonons or spin–orbit coupling", "program": "dft", "known_error": "We have no test on magnets, and in our tests on 54 other crystals with direct gaps over 1.2 eV, it missed the refractive index measured below the gap by 3% on average."}, "notes": ["In a magnet one shift for all transitions is crude, and those within an ion's own shell, which colour many such crystals, are missing.", "The onsets share the error of HSE06's gap. In our tests on 44 magnetic insulators of 3d metals, HSE06 missed the measured gap, mostly an edge of absorption, by 0.7 eV on average, and was usually too wide.", "The remaining notes are on the crystal's structure and ground state.", "In our tests on oxides, the gap in r²SCAN with a U missed measured ones by 0.5 eV on average, and was about as often too wide as too narrow.", "r²SCAN+U can choose the wrong magnetic order, or give one to a crystal that really has none."], "values": {"refractive_index_at_long_wavelengths": 2.36, "electronic_permittivity": 5.58, "refractive_index_at_589_nm": 2.52, "refractive_index_at_589_nm_by_polarisation": {"across c": 2.64, "along c": 2.27}, "birefringence_at_long_wavelengths": 0.31, "birefringence_at_589_nm": 0.368, "abbe_number": 9.4, "onset_of_direct_absorption_at_1_per_μm_eV": 2.79, "onset_above_band_gap_eV": 0.17, "onset_of_direct_absorption_at_10_per_μm_eV": 3.15, "direct_absorption_at_589_nm_per_μm": 0, "efficiency_of_an_ideal_solar_cell_0.5_μm_thick_by_direct_absorption_percent": 6.2}, "structure": {"cell": {"a": 5.602, "c": 14.161}, "sites": [["Li", "9d", 0.5, 0, 0.5], ["Co", "3a", 0, 0, 0], ["Co", "9e", 0.5, 0, 0], ["O", "6c", 0, 0, 0.2605], ["O", "18h", 0.1629, 0.8371, 0.0702]], "relaxed_in": "r²SCAN+U (U = 2.3 eV on Co)", "starting_structure": "a calculated one from the Alexandria database"}, "ground_state": {"method": "r²SCAN+U", "program": "dft", "energy_above_hull_meV_per_atom": 18, "magnetic_order": "antiferromagnetic"}, "notes_on_the_results": {"notes": ["Every transition is moved up by 1.10 eV, which makes the least direct gap 2.78 eV, as in HSE06. The band gap in HSE06 is 2.62 eV, and without phonons nothing is absorbed between the two.", "The transition across r²SCAN+U's least direct gap is weak: its Kane energy 2|p|²/m is 0.02 eV, as a mean over polarisations (0.01 across c and 0.05 along c). The first transition at that point whose mean Kane energy is 1 eV or more lies 2.45 eV higher.", "The polarisations' onsets lie close together: their spread, from where one reaches 1 per μm to where all do, is 0.03 eV.", "Up to 10 eV, the mean ε₂, smoothed by 0.1 eV, has peaks of 2.8 at 3.3 eV, 8.6 at 5.3 eV and 6.2 at 6.9 eV.", "Sunlight (AM1.5G) offers 4.8 mA/cm² above the band gap of 2.62 eV, of which a film 500 nm thick on a mirror, with no reflection at its front, absorbs 2.9 by direct transitions. With only the radiative loss of a perfect absorber with that gap, a film's efficiency would be 6.2%."]}, "run_times": {"this_property": ["HSE06 single point (30 atoms, 32 k-points, spin-polarised): 64 s on 16 vCPUs (Intel Xeon).", "r²SCAN+U single point with independent-particle optics (30 atoms, 200 k-points, 232 bands, k·p interpolation between the k-points, spin-polarised): 65 s on 16 vCPUs (AMD EPYC).", "r²SCAN+U single point with independent-particle optics (30 atoms, 200 k-points, 1 k-point for the optics, 79 empty bands, spin-polarised): 52 s on 16 vCPUs (AMD EPYC).", "Together these used 48 vCPU-minutes."]}}